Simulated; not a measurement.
{"formula": "EuBi2", "space_group": "Cmcm", "property": "altermagnetism and spin splitting", "method": {"name": "r²SCAN+rVV10", "program": "dft", "known_error": "Its classing of a given order agreed with a second analysis for all 137 antiferromagnets in our tests, so it is as sure as the calculated order and structure."}, "notes": ["In the calculated order, spins are parallel out to 4.56 Å, and opposed in all of the Eu–Eu pairs at 4.76 Å and in half at 6.10 Å. The real crystal's pattern can be another.", "The values leave out spin–orbit coupling.", "The remaining notes are on the crystal's structure and ground state.", "r²SCAN can make the volume of a compound of divalent Eu 5% too small."], "caution": "The crystal's structure or ground state is in some doubt; see the notes after the results.", "structure": {"cell": {"a": 4.764, "b": 17.229, "c": 4.556}, "sites": [["Eu", "4c", 0, 0.1009, 0.25], ["Bi", "4c", 0, 0.436, 0.25], ["Bi", "4c", 0, 0.7459, 0.25]], "relaxed_in": "r²SCAN+rVV10", "starting_structure": "a calculated one from the Materials Project"}, "values": {"is_altermagnet": false, "largest_spin_moment_within_a_sphere_μB": 6.87}, "ground_state": {"method": "r²SCAN+rVV10", "program": "dft", "energy_above_hull_meV_per_atom": 0, "magnetic_order": "antiferromagnetic"}, "notes_on_the_results": {"notes": ["It isn't an altermagnet, since a translation takes one spin's atoms to the other's, which makes the two spins' bands the same at every k-point. None of the orders that were searched is one.", "The remaining notes are on the crystal's structure and ground state.", "r²SCAN puts europium's filled 4f states too high, which often closes a gap. In that functional the crystal's electrons nearly fill whole bands, so the real one may well be a semiconductor.", "r²SCAN+rVV10 can choose the wrong magnetic order in a metal."]}}